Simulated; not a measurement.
{"formula": "RbKHfS3", "space_group": "C2/c", "property": "Bader charges", "method": {"name": "r²SCAN+rVV10, with Bader's analysis of the density", "program": "our DFT code", "known_error": "In our tests on over 100 crystals, our DFT code's and VASP's mean charges of an element differed by 0.01 e in the median, and by about 0.3 e at most, in perchlorates, where our DFT code's match a calculation with all the electrons."}, "notes": ["A Bader charge is not an oxidation state: in a salt it's usually smaller, and in an alloy it also counts how the atoms share the space.", "Our own script averages the atoms' charges, and gives any maximum of the density on a bond between two like atoms of a non-metal or metalloid to those atoms.", "The values leave out spin–orbit coupling.", "The remaining notes are on the crystal's structure and ground state.", "The gap in r²SCAN+rVV10 is typically 20 to 30% too narrow, by our tests."], "values": {"mean_charges_e": {"Rb": 0.84, "K": 0.81, "Hf": 2.18, "S": -1.28}, "mean_basin_volumes_Å3": {"Rb": 31.0, "K": 21.4, "Hf": 13.8, "S": 37.0}}, "structure": {"cell": {"a": 7.308, "b": 14.781, "c": 6.771, "beta": 104.22}, "sites": [["Rb", "4e", 0, 0.2494, 0.25], ["K", "4e", 0, 0.5903, 0.25], ["Hf", "4e", 0, 0.9521, 0.25], ["S", "4e", 0, 0.7921, 0.25], ["S", "8f", 0.2179, 0.0444, 0.5047]], "relaxed_in": "r²SCAN+rVV10", "starting_structure": "a calculated one from the Alexandria database"}, "ground_state": {"method": "r²SCAN+rVV10", "program": "our DFT code", "energy_above_hull_meV_per_atom": 34, "magnetic_order": "none"}, "run_times": {"this_property": ["Our DFT code, r²SCAN+rVV10 single point with Bader charges (12 atoms, 120 k-points): 11 s on 16 vCPUs (Intel Xeon)."]}}